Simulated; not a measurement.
{"formula": "C14H20CoN10O8", "space_group": "P-1", "property": "relaxed structure and formation energy", "method": {"name": "r²SCAN+rVV10", "program": "dft", "known_error": "On molecular and organic crystals with hydrogen in our tests, none with a Hubbard U, it put 14 formation energies 0.1 eV per atom below their measured enthalpies, and made volumes 5% too small, on average. Its competing phases and elements may have used any of our builds. Put on one zero, their energies agreed within 0.13 meV per atom in nine of ten, but about one magnetic run in fifty ended in another state."}, "notes": ["The hull is built from a list of measured and predicted phases of these elements, in the same method. Most of those were relaxed by a learned potential and then loosely by DFT, which in a few left the potential's cell as it was.", "In our tests the cohesive energies of 22 transition metals missed by 0.4 eV per atom on average, and a compound carries its elements' errors in proportion.", "The formation energy leaves out zero-point energy, which matters with so much hydrogen, and in our tests those of compounds rich in N–H bonds lay 0.06 to 0.19 eV per atom below their measured enthalpies.", "The cohesive energy is relative to free atoms, and not to free molecules.", "An organic compound can lie far above the hull and still keep, since its bonds change only over high barriers.", "The groups are judged by their atoms' distances, and leave out bonds to metals.", "A label such as C1 counts that element's sites, in the structure's order.", "The formation energy is relative to ferromagnetic fcc Co (lower in r²SCAN+rVV10 than its usual form), graphite, O₂ molecules, N₂ molecules and H₂ molecules.", "Our list of phases has no other structure of this formula, so none was compared.", "Without a U, the gap in r²SCAN+rVV10 of a compound with moments on an open d shell can be several times too narrow.", "r²SCAN+rVV10 can choose the wrong magnetic order, or give one to a crystal that really has none."], "caution": "Some of these results are doubtful; see the notes after them.", "values": {"formation_energy_eV_per_atom": -0.443, "energy_above_hull_meV_per_atom": 127, "cohesive_energy_eV_per_atom": 4.79, "band_gap_eV": 1.85, "gap_is_direct": false, "least_direct_gap_eV": 1.87, "density_g_per_cm3": 1.84, "volume_Å3_per_atom": 8.78, "magnetic_order": "ferromagnetic", "kind_of_order_is_decided_in_this_method": false, "net_moment_μB_per_formula_unit": 3.0, "covalent_groups_of_non_metals_per_formula_unit": {"C7H6N5O2": 2, "H2O": 4}, "dimensions_of_bonding": 0, "is_polar": false, "nearest_neighbours_Å": {"O–H": 0.98, "N–H": 1.01, "C–H": 1.08, "C–O": 1.25, "C–N": 1.31, "Co–O": 2.05}, "neighbours": {"Co": "6 O (2 at 2.05 and 4 at 2.08 Å) [CoO₆ octahedron]", "C1 and C6": "1 H at 1.08 to 1.09 Å and 2 N at 1.31 to 1.38 Å (N–C–N 113 to 128°)", "C2 and C4": "2 N at 1.33 to 1.37 Å and 1 C at 1.39 to 1.41 Å", "C3": "1 N at 1.38 Å and 2 C at 1.39 and 1.41 Å", "C5": "2 O at 1.25 and 1.26 Å (126° apart) and 1 C at 1.52 Å", "C7": "2 H at 1.09 Å (107° apart), 1 N at 1.44 Å and 1 C at 1.52 Å (N–C–C 114°)", "O1 and O3": "2 H at 0.98 to 1.00 Å (108 to 113° apart) and 1 Co at 2.05 to 2.08 Å", "O2": "1 C at 1.25 Å and 1 Co at 2.08 Å (C–O–Co 130°)", "O4": "1 C at 1.26 Å", "N1, N3 and N4": "2 C at 1.31 to 1.38 Å (104 to 120° apart)", "N2": "2 H at 1.01 Å (119° apart) and 1 C at 1.33 Å", "N5": "3 C (1 at 1.37, 1 at 1.38 and 1 at 1.44 Å)", "H1 and H6": "1 O at 1.00 Å, facing 1 N at 1.69 to 1.74 Å (O–H···N 177 to 178°)", "H2, H7, H9 and H10": "1 C at 1.08 to 1.09 Å", "H3": "1 N at 1.01 Å, facing 1 O at 2.03 Å (N–H···O 159°)", "H4 and H8": "1 O at 0.98 Å, facing 1 O at 1.77 to 1.79 Å (O–H···O 150 to 172°)", "H5": "1 N at 1.01 Å, facing 1 O at 1.97 Å (N–H···O 156°)"}, "lowest_mixture_of_other_formulas": [{"formula": "NH4CH2O2N", "space_group": "Ibam", "share_of_atoms": 0.692, "formation_energy_eV_per_atom": -0.731, "structure_is_from": "the Materials Project"}, {"formula": "C", "share_of_atoms": 0.201}, {"formula": "N2", "space_group": "P4_2/mnm", "share_of_atoms": 0.063, "formation_energy_eV_per_atom": -0.047, "structure_is_from": "the Materials Project"}, {"formula": "Co3O4", "space_group": "Fd-3m", "share_of_atoms": 0.044, "formation_energy_eV_per_atom": -1.409, "structure_is_from": "the Materials Project"}], "energy_above_that_mixture_meV_per_atom": 127}, "structure": {"cell": {"a": 6.926, "b": 7.959, "c": 9.216, "alpha": 86.08, "beta": 82.67, "gamma": 67.41}, "sites": [["Co", "1a", 0, 0, 0], ["C", "2i", 0.1867, 0.7669, 0.5468], ["C", "2i", 0.2106, 0.5554, 0.3762], ["C", "2i", 0.2724, 0.4206, 0.4865], ["C", "2i", 0.2814, 0.4796, 0.6235], ["C", "2i", 0.2802, 0.2189, 0.9661], ["C", "2i", 0.3701, 0.1841, 0.6231], ["C", "2i", 0.3915, 0.3163, 0.8596], ["O", "2i", 0.1131, 0.986, 0.1974], ["O", "2i", 0.1281, 0.1921, 0.926], ["O", "2i", 0.2711, 0.7891, 0.9151], ["O", "2i", 0.35, 0.175, 0.089], ["N", "2i", 0.1715, 0.729, 0.4109], ["N", "2i", 0.1924, 0.5205, 0.2402], ["N", "2i", 0.2385, 0.6514, 0.6596], ["N", "2i", 0.3284, 0.2349, 0.4881], ["N", "2i", 0.3432, 0.3265, 0.7105], ["H", "2i", 0.1366, 0.8924, 0.2788], ["H", "2i", 0.1542, 0.9085, 0.567], ["H", "2i", 0.1143, 0.6243, 0.173], ["H", "2i", 0.2087, 0.0507, 0.1921], ["H", "2i", 0.2244, 0.3908, 0.2124], ["H", "2i", 0.2567, 0.7423, 0.8212], ["H", "2i", 0.3469, 0.455, 0.8972], ["H", "2i", 0.4062, 0.8051, 0.9038], ["H", "2i", 0.4247, 0.045, 0.664], ["H", "2i", 0.4393, 0.7513, 0.1362]], "relaxed_in": "r²SCAN+rVV10", "before_relaxation": {"source": "a measured one from the Crystallography Open Database", "space_group": "P-1", "cell": {"a": 7.01, "b": 7.988, "c": 9.281, "alpha": 86.34, "beta": 83.18, "gamma": 69.55}, "sites": [["Co", "1a", 0, 0, 0], ["C", "2i", 0.1831, 0.7626, 0.5444], ["C", "2i", 0.2089, 0.5552, 0.3728], ["C", "2i", 0.271, 0.4199, 0.4827], ["C", "2i", 0.2805, 0.4775, 0.6187], ["C", "2i", 0.2812, 0.2191, 0.9599], ["C", "2i", 0.3703, 0.1871, 0.616], ["C", "2i", 0.3897, 0.3169, 0.8541], ["O", "2i", 0.1162, 0.9884, 0.1963], ["O", "2i", 0.1325, 0.1885, 0.92], ["O", "2i", 0.2633, 0.7921, 0.9173], ["O", "2i", 0.3502, 0.1803, 0.0823], ["N", "2i", 0.1692, 0.7254, 0.4085], ["N", "2i", 0.1907, 0.5187, 0.2379], ["N", "2i", 0.2366, 0.6481, 0.6565], ["N", "2i", 0.3286, 0.2358, 0.4821], ["N", "2i", 0.3416, 0.327, 0.7038], ["H", "2i", 0.133, 0.908, 0.264], ["H", "2i", 0.1511, 0.8853, 0.5638], ["H", "2i", 0.153, 0.6059, 0.1729], ["H", "2i", 0.211, 0.029, 0.209], ["H", "2i", 0.2165, 0.4076, 0.2139], ["H", "2i", 0.261, 0.74, 0.841], ["H", "2i", 0.3544, 0.44, 0.8882], ["H", "2i", 0.377, 0.807, 0.894], ["H", "2i", 0.4161, 0.0658, 0.6489], ["H", "2i", 0.4608, 0.7432, 0.1442]]}}, "measured": ["Measured at 100 K: a = 7.010 Å, b = 7.988 Å, c = 9.281 Å, α = 86.34°, β = 83.18° and γ = 69.55° (Mishra et al., Crystal Growth & Design, 2011; COD 4500476). The relaxed volume is 3.8% smaller. In the measured cell, the relaxed fractional coordinates put every atom but H within 0.08 Å of its measured place, and every H within 0.26 Å. A measured place of H is often rough, above all where it was found with X-rays, which hardly see H and put it too near the atom that it is bonded to."], "notes_on_the_results": {"notes": ["DFT reaches this structure both by itself and after a learned potential has taken the relaxation's first steps. No distortion of lower symmetry was looked for, except any that an order of spins or orbitals brings, so the crystal may be unstable against one.", "The lowest orders that were compared lie within 1 meV per magnetic atom of each other, so in this method the crystal would order only below about 10 K, if at all, unless other pairs of spins couple more strongly.", "The strongest bonds, judged by their lengths, form separate CoC₁₄O₈N₁₀H₂₀ groups, and the shortest contact between those is N–H at 1.69 Å. Between atoms other than H it is O–N at 2.69 Å.", "The magnetic order is undecided, since the lowest states are too close to rank with confidence.", "The band gap is indirect, from the zone-boundary point k = (0, 0.5, 0) to the zone-boundary point k = (0.5, 0.5, 0). Both edges of the gap belong to the minority spin. The least direct gap within one spin lies at the zone-boundary point k = (0, 0.5, 0). Here k is in the reciprocal axes of the conventional cell."]}, "run_times": {"relaxation_and_ground_state": ["The learned potential PET-OMat, first guess at the structure, which DFT may not use (53 atoms): 24 s on 4 vCPUs (AMD EPYC).", "r²SCAN+rVV10 single point, 19 runs: from 9 s (53 atoms, 18 k-points, spin-polarised, light settings) to 97 s (53 atoms, 100 k-points, spin-polarised) on 16 vCPUs, summing to 7.5 min.", "r²SCAN+rVV10 relaxation, 8 runs (spin-polarised): from 23 s (53 atoms, 24 k-points, 2 steps) to 2.3 min (53 atoms, 24 k-points, 15 steps) on 16 vCPUs, summing to 11 min.", "r²SCAN+rVV10 single point with band energies, 2 runs (53 atoms, 100 k-points, spin-polarised): 62 s (bands at 112 k-points) and 1.9 min (bands at 44 k-points) on 16 vCPUs.", "Together these used 5.7 vCPU-hours."]}}